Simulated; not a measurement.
{"formula": "HfSnS3", "space_group": "Pnma", "property": "Seebeck coefficient against doping and temperature", "of": {"carriers": "holes"}, "method": {"name": "Boltzmann equation at a constant relaxation time, on r²SCAN's bands with spin–orbit coupling and without rVV10", "program": "The DFT code and BoltzTraP2 26.3.1", "known_error": "In our only tests with gaps over 1 eV in r²SCAN, on three oxides and TiCoSb, whose gaps reach 2.2 eV, it fell short of all 14 measured coefficients, typically by a third. Our checks add no k-points between the lines that a note describes, so a value can occasionally be off by several times what they show, above all where many bands cross near an edge, as in a supercell."}, "notes": ["Each mass is that of one parabolic band with as many holes and the same conductivity or Seebeck coefficient.", "The values without an axis are for grains of all orientations side by side.", "While one sign of carrier conducts, the coefficient depends on how the relaxation time changes with energy, and not on its length. The second set of values has scattering in proportion to the density of states, which in doped crystals missed measurements by more, nearly always falling short, and sometimes had the wrong sign.", "The highest power factor is sought among the dopings of 10¹⁷ to 10²¹ per cm³ that give the coefficient the carriers' own sign, and leave the Fermi level within 0.5 eV of the gap.", "Doping only moves the Fermi level in the static crystal's bands, which is crude at 10²¹ per cm³. Phonon drag and polarons are left out, and whether the crystal can be so doped or so heated isn't calculated.", "The remaining notes are on the crystal's structure and ground state.", "The gap in r²SCAN+rVV10 is typically 20 to 30% too narrow, by our tests."], "caution": "Some of these results are doubtful; see the notes after them.", "values": {"net_doping_per_cm3": [1e+18, 1e+19, 1e+20, 1e+21], "seebeck_coefficient_microvolt_per_K": {"300 K": [502, 306, 128, 31], "600 K": [591, 394, 204, 56], "900 K": [631, 445, 252, 86]}, "seebeck_coefficient_with_scattering_by_density_of_states_microvolt_per_K": {"300 K": [450, 255, 85, 2], "600 K": [538, 341, 154, 14], "900 K": [582, 391, 198, 35]}, "seebeck_coefficient_by_axis_microvolt_per_K": {"a": {"300 K": [488, 292, 110, 25], "600 K": [570, 373, 183, 39], "900 K": [619, 423, 229, 63]}, "b": {"300 K": [516, 321, 145, 40], "600 K": [612, 414, 224, 73], "900 K": [638, 467, 273, 104]}, "c": {"300 K": [510, 314, 138, 21], "600 K": [596, 398, 206, 44], "900 K": [640, 444, 248, 78]}}, "conductivity_over_relaxation_time_1e18_per_ohm_m_s": {"300 K": [0.037, 0.37, 3.3, 20], "600 K": [0.03, 0.29, 2.7, 18], "900 K": [0.025, 0.24, 2.3, 16]}, "conductivity_over_relaxation_time_by_axis_1e18_per_ohm_m_s": {"a": {"300 K": [0.054, 0.53, 4.3, 20], "600 K": [0.037, 0.37, 3.3, 17], "900 K": [0.028, 0.28, 2.5, 15]}, "b": {"300 K": [0.035, 0.35, 3.3, 28], "600 K": [0.032, 0.32, 3.1, 26], "900 K": [0.03, 0.3, 2.9, 24]}, "c": {"300 K": [0.023, 0.23, 2.1, 13], "600 K": [0.019, 0.19, 1.8, 12], "900 K": [0.016, 0.16, 1.6, 10]}}, "undoped_seebeck_coefficient_microvolt_per_K": {"600 K": -154, "900 K": -162}, "undoped_seebeck_coefficient_with_scattering_by_density_of_states_microvolt_per_K": {"600 K": 210, "900 K": 19}, "undoped_seebeck_coefficient_by_axis_microvolt_per_K": {"a": {"600 K": 1058, "900 K": 661}, "b": {"600 K": -683, "900 K": -486}, "c": {"600 K": 880, "900 K": 634}}, "undoped_conductivity_over_relaxation_time_1e18_per_ohm_m_s": {"600 K": 4.1e-05, "900 K": 0.0041}, "undoped_conductivity_over_relaxation_time_by_axis_1e18_per_ohm_m_s": {"a": {"600 K": 2.4e-05, "900 K": 0.0022}, "b": {"600 K": 8.3e-05, "900 K": 0.0087}, "c": {"600 K": 1.4e-05, "900 K": 0.0013}}, "undoped_carriers_of_each_sign_per_cm3": {"600 K": 620000000000000.0, "900 K": 7e+16}, "fermi_level_below_the_valence_band_top_eV": {"300 K": [-0.09, -0.03, 0.05, 0.26], "600 K": [-0.24, -0.12, 0.02, 0.25], "900 K": [-0.41, -0.23, -0.04, 0.23]}, "conductivity_mass_in_electron_masses": {"300 K": [0.76, 0.77, 0.87, 1.4], "600 K": [0.95, 0.96, 1.0, 1.5], "900 K": [1.1, 1.2, 1.2, 1.7]}, "seebeck_mass_in_electron_masses": {"300 K": [1.1, 1.1, 1.1, 1.0], "600 K": [1.1, 1.1, 1.1, 0.96], "900 K": [1.1, 1.1, 1.1, 1.0]}, "highest_power_factor_over_relaxation_time_1e10_W_per_m_K2_s": {"300 K": 5.5, "600 K": 12, "900 K": 18}, "doping_at_that_power_factor_per_cm3": {"300 K": 7e+19, "600 K": 2e+20, "900 K": 3e+20}, "seebeck_coefficient_at_that_power_factor_microvolt_per_K": {"300 K": 157, "600 K": 161, "900 K": 168}, "gap_of_these_bands_eV": 1.28}, "structure": {"cell": {"a": 9.232, "b": 3.694, "c": 13.888}, "sites": [["Hf", "4c", 0.1604, 0.25, 0.0498], ["Sn", "4c", 0.0439, 0.25, 0.6712], ["S", "4c", 0.0142, 0.25, 0.8933], ["S", "4c", 0.1723, 0.25, 0.4942], ["S", "4c", 0.2691, 0.25, 0.2158]], "relaxed_in": "r²SCAN+rVV10", "starting_structure": "a measured one from the Crystallography Open Database"}, "ground_state": {"method": "r²SCAN+rVV10", "program": "dft", "energy_above_hull_meV_per_atom": 0, "magnetic_order": "none"}, "notes_on_the_results": {"notes": ["The undoped crystal's own electrons and holes change the coefficient by 10 μV/K or more up to 10¹⁸ per cm³ at 900 K, and the second set's often at heavier doping and lower temperature too. Those values hang on the gap, and on giving electrons and holes the same relaxation time. r²SCAN usually makes a gap too narrow. HSE06 gives these bands a gap of 1.67 eV.", "The bands have a gap of 1.28 eV, against a gap of 1.28 eV without spin–orbit coupling.", "The sums count the calculated bands' states within 1.2 eV of the band edges, with BoltzTraP2's limit on the Fermi function's argument (fd._FD_XMAX) set to 60. For the second set, our script finds the mean squared velocity at each energy in bins of 0.005 meV, on up to eight randomly shifted k-meshes.", "BoltzTraP2 interpolated the bands from 531 k-points that symmetry leaves distinct, and misses further points near the edges by about 1 meV. The crystal's lattice planes lie up to 13.9 Å apart, so each k-point near a band edge was put on a line of 16 across the zone, at right angles to those planes. As a check, the sums were repeated with lines of half as many, and with a Fourier series that is smoother from one line to the next, each time with other random shifts. That changes the given tables of Seebeck coefficients and conductivities by 4% or less, with a coefficient's size taken as at least 86 μV/K and at most 500.", "The undoped values hang on the gap, and the coefficient above all on the assumption that electrons and holes have the same relaxation time. At 600 and 900 K the two sets disagree even in its sign, so the bands alone don't settle it. At 600 and 900 K they hold only for a perfect crystal, since a real one's defects can outnumber so few carriers. At 300 K so few carriers cross the gap that they aren't given."]}, "run_times": {"this_property": ["r²SCAN single point, 2 runs (20 atoms): 7 s (20 k-points) and 30 s (84 k-points) on 4 vCPUs (AMD EPYC).", "r²SCAN single point with band energies, 2 runs (20 atoms, 20 k-points): 11 s (bands at 20 k-points) and 14 s (bands at 92 k-points) on 16 vCPUs (AMD EPYC).", "r²SCAN+SOC single point with band energies, 3 runs (20 atoms, 20 k-points): from 24 s (bands at 24 k-points) to 81 s (bands at 74 k-points) on 16 vCPUs (AMD EPYC), summing to 2.9 min.", "r²SCAN+SOC single point with band energies, 3 runs (20 atoms, 20 k-points): from 99 s (bands at 117 k-points) to 3.6 min (bands at 118 k-points) on 16 vCPUs (Intel Xeon), summing to 8.1 min.", "BoltzTraP2, band interpolation and Boltzmann transport, 3 runs (20 atoms, 15 bands): from 12 s (283 irreducible k-points) to 19 s (531 irreducible k-points) on 4 vCPUs (AMD EPYC), summing to 47 s.", "Together these used 3.1 vCPU-hours."]}}